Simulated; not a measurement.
{"formula": "SrCaCuTe3", "space_group": "Cmcm", "property": "band gap", "method": {"name": "HSE06, without phonons or spin–orbit coupling", "program": "dft", "known_error": "In our tests HSE06 closed several narrow gaps, of up to 0.3 eV, and an optical one of 0.75 eV. A zero can also be false where the real crystal has a lower symmetry."}, "notes": ["The calculation keeps the crystal's symmetry, so it could miss a gap that needs orbitals or charges to order, or atoms to pair."], "structure": {"cell": {"a": 4.348, "b": 14.057, "c": 11.695}, "sites": [["Sr", "4c", 0, 0.2489, 0.25], ["Ca", "4a", 0, 0, 0], ["Cu", "4c", 0, 0.5351, 0.25], ["Te", "4c", 0, 0.9315, 0.25], ["Te", "8f", 0, 0.3514, 0.5715]], "relaxed_in": "r²SCAN+rVV10", "starting_structure": "a calculated one from the Alexandria database"}, "values": {"band_gap_eV": 0.0, "band_gap_with_spin_orbit_eV": null}, "ground_state": {"method": "r²SCAN+rVV10", "program": "dft", "energy_above_hull_meV_per_atom": 101, "band_gap_eV": 0.0, "band_gap_with_spin_orbit_eV": 0.0, "magnetic_order": "none"}, "notes_on_the_results": {"notes": ["HSE06 with spin–orbit coupling wasn't run, since so plain a metal would have no gap with it either."]}, "run_times": {"this_property": ["HSE06 single point with band energies (12 atoms, 48 k-points, bands at 4 k-points): 74 s on 16 vCPUs (Intel Xeon).", "HSE06 single point (12 atoms, 48 k-points): 48 s on 16 vCPUs (Intel Xeon).", "Together these used 33 vCPU-minutes."]}}